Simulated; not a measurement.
{"formula": "CaMg(AsO4)F", "space_group": "C2/c", "property": "point defect", "of": {"defect": "Mo on As's site"}, "method": {"name": "DD-RSH-CAM supercell at one k-point, with the atoms held where r²SCAN left them after a search in PBEsol, and corrected for its size, with a higher spin's energy counted from its closed shell's by a second code", "program": "VASP 6.6.1, with our DFT code for the band gap and the permittivities, our DFT code for the energy of a higher spin against its closed shell, and pydefect 0.10.1 for the correction", "known_error": "Seventeen donors' levels were 0.19 eV from measured ones on average, but the six deeper than 0.1 eV were 0.4 off and the worst 1.7. None of those checks against measurement had a state whose energy was counted from its closed shell's by a second code, as one is here."}, "notes": ["Charges from +1 to −1 were calculated, in a supercell of 80 atoms whose images lie 10.0 Å apart. There, at one mean-value k-point, away from Γ, VASP relaxed ten defect structures with PBEsol, and then, with r²SCAN, the best at each charge that the defect held. A relaxation stops, often at its first step in the second functional, once it is predicted to gain under 4 meV more in the first or 8 meV in the second, and that gain is counted. One that runs out of steps may have up to 50 meV left. The size correction (after Kumagai and Oba) uses a static permittivity of 7.9 to 15.1 by axis.", "VASP then ran DD-RSH-CAM on three of the defect's structures and on the perfect cell, with the atoms held. Those are the states that were stable in r²SCAN or might become so, with any other spin that lay lowest in PBEsol but that neither of the two could hold, and the hybrid hasn't tested any other charge. The valence-band top is the perfect cell's highest level, moved by r²SCAN's step from its k-point to the true top, and the gap of 8.8 eV is DD-RSH-CAM's by our DFT code. DD-RSH-CAM's share of exact exchange falls from 100% at short range to 36% at long range, which is the inverse of the crystal's electronic permittivity, and is half way between at 0.3 Å.", "Where Mo has a partly filled d or f shell, its levels are less sure, since its structures and spins come from semilocal functionals, and a hybrid too can misplace such a shell.", "The remaining notes are on the crystal's structure and ground state.", "The gap in r²SCAN is typically 20 to 30% too narrow, by our tests."], "caution": "Some of these results are doubtful; see the notes after them.", "values": {"host_band_gap_eV": 8.84, "stable_charges": [1, 0, -1], "transition_levels": [{"charges": "+1/0", "above_valence_band_eV": 5.71, "below_conduction_band_eV": 3.12}, {"charges": "0/-1", "above_valence_band_eV": 6.68, "below_conduction_band_eV": 2.15}]}, "structure": {"cell": {"a": 6.698, "b": 8.944, "c": 7.066, "beta": 113.42}, "sites": [["Ca", "4e", 0, 0.3322, 0.25], ["Mg", "4a", 0, 0, 0], ["As", "4e", 0, 0.6787, 0.25], ["O", "8f", 0.1133, 0.2152, 0.6203], ["O", "8f", 0.179, 0.438, 0.9231], ["F", "4e", 0, 0.0818, 0.25]], "relaxed_in": "r²SCAN", "starting_structure": "a calculated one from the Materials Project"}, "ground_state": {"method": "r²SCAN", "program": "our DFT code", "energy_above_hull_meV_per_atom": 0, "magnetic_order": "none"}, "notes_on_the_results": {"notes": ["As the Fermi level rises through the gap, the defect's charge goes from +1 to 0, then −1. (+1/0) lies 5.71 eV above the valence-band top and 3.12 eV below the conduction-band bottom. (0/−1) lies 6.68 eV above the valence-band top and 2.15 eV below the conduction-band bottom.", "At a charge of +1, it has 4 O at 1.77 Å, where As had 4 O at 1.69 Å. At a charge of 0, with one unpaired electron and 86% of the atoms' spin on one Mo, it has 4 O at 1.84 Å, where As had 4 O at 1.69 Å. At a charge of −1, with two unpaired electrons and 77% of the atoms' spin on one Mo, it has 4 O at 1.89 to 1.92 Å, where As had 4 O at 1.69 Å.", "Where a closed shell's last filled and first empty orbitals lay close in energy and were at least partly localised, our DFT code relaxed it in r²SCAN both without spin and as a triplet. For the charge of −1, where they lay 0.87 eV apart, the triplet was then relaxed in VASP too, and there it lies 0.39 eV lower than the closed shell, and so takes its place. Our DFT code then ran DD-RSH-CAM on both spins, each held at its own structure in r²SCAN. The higher spin's energy is VASP's for the closed shell plus our DFT code's difference, and its atoms' spins are our DFT code's, by Hirshfeld's partition. In DD-RSH-CAM the triplet at −1 is 0.81 eV lower than the closed shell, and takes its place. No state with opposed spins and no net moment was sought.", "At a charge of +1, DD-RSH-CAM leaves a force of 1.0 eV/Å, net of any in the perfect cell, on an atom, so that state might gain up to some tenths of an eV by relaxing.", "Each charge's spin was chosen at a k-point that splits degenerate levels, and in PBEsol unless another came close there or a triplet was run as above, so a higher one may be the true one. Only the nearest neighbours are listed, so longer bonds may be left out.", "In the study in r²SCAN, the last electron at a charge of −1 is bound hardly more deeply, if at all, than one that traps itself in the perfect crystal, which gains 0.97 eV with its self-interaction avoided. So it may belong or pass to the host, and that charge may not be stable. In our tests on nine oxides of Zn, Cd or main-group metals, DD-RSH-CAM's gap was always wider than the measured one, by 0.7 eV on average. So this gap may be too wide, and levels may lie nearer one edge or both than is given.", "The remaining notes are on the crystal's structure and ground state.", "The crystal's relaxation began in space group Cc with 16 atoms in the primitive cell, and ended within 0.03 Å of the higher symmetry of space group C2/c."]}, "run_times": {"this_property": ["Our DFT code, r²SCAN DFPT permittivity and Born charges with their ground state (16 atoms, 48 k-points, further k-points of its own for the field's response): 13 s on 16 vCPUs (AMD EPYC).", "Our DFT code, RPA@r²SCAN dielectric matrix at one q-point with its ground state (16 atoms, 3 k-points, 810 empty bands, 150 eV screening cutoff): 15 s on 16 vCPUs (AMD EPYC).", "Our DFT code, DD-RSH-CAM single point (16 atoms, 30 k-points): 33 s on 16 vCPUs (Intel Xeon).", "Our DFT code, r²SCAN single point (16 atoms, 48 k-points): 9 s on 4 vCPUs (AMD EPYC).", "Our DFT code, HSE06 single point (16 atoms, 30 k-points): 26 s on 16 vCPUs (AMD EPYC).", "Our DFT code, r²SCAN single point with band energies (16 atoms, 120 k-points, bands at 4 k-points): 17 s on 4 vCPUs (AMD EPYC).", "Our DFT code, r²SCAN DFPT Γ-point phonons, permittivity and Born charges with their ground state (16 atoms, 48 k-points, further k-points of its own for the field's response): 34 s on 16 vCPUs (AMD EPYC).", "pydefect, finite-size charge corrections, 14 runs: 2 to 3 s each on 4 vCPUs, summing to 32 s.", "Our DFT code, r²SCAN relaxation of a supercell's atoms, to compare its spins, 2 runs (80 atoms, 1 k-point): 76 s (3 steps) and 5.0 min (spin-polarised, 6 steps) on 4 vCPUs (Intel Xeon).", "Our DFT code, DD-RSH-CAM single point of a supercell, to compare its spins, 2 runs (80 atoms, 1 k-point): 14 min (spin-polarised) and 17 min on 4 vCPUs (Intel Xeon).", "Its runs, timed or not, include those on the perfect crystal, and the semilocal search for the defect's structures."]}}